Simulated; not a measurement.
{"formula": "Y2CrC2", "space_group": "C2/m", "property": "electric field gradients and quadrupole couplings", "method": {"name": "r²SCAN", "program": "dft", "known_error": "In our tests on 74 crystals, none a known magnet or with a U, 83 quadrupole couplings lay typically 10% from the measured ones, but small ones can be far off, and in four salts with nearly degenerate d orbitals Fe's Mössbauer splittings were mostly 1.6 to 3 times too large."}, "notes": ["The gradients are for atoms at rest. Vzz is the tensor's principal value of largest size. A coupling is the size of eQVzz/h, for the isotope's tabulated quadrupole moment Q (Stone, IAEA, INDC(NDS)-0833, 2021). A site's number counts its element's sites in the structure's order.", "The gradients are those of the magnetic state, whose order, uneven filling of the orbitals or slight distortion can give a site a gradient or an asymmetry that the structure's symmetry forbids. Where it makes a site's atoms differ, the largest is given. An NQR line leaves out the hyperfine field of that order, which would split it.", "The remaining notes are on the crystal's structure and ground state.", "r²SCAN puts the magnetic metals Cr, Fe and Co too low in energy beside many of their compounds, so one that has been made can seem unstable, most of all where that element is among its competing phases.", "r²SCAN can give a metal moments that are too large, or that the real one lacks, and can choose the wrong order."], "caution": "Some of these results are doubtful; see the notes after them.", "structure": {"cell": {"a": 11.028, "b": 5.095, "c": 6.655, "beta": 119.13}, "sites": [["Y", "4i", 0.0323, 0, 0.2749], ["Y", "4i", 0.3201, 0, 0.8804], ["Cr", "4i", 0.3682, 0, 0.3715], ["C", "4i", 0.1916, 0, 0.1238], ["C", "4i", 0.4903, 0, 0.7117]], "relaxed_in": "r²SCAN", "starting_structure": "a calculated one from the Alexandria database"}, "values": {"sites": {"Y1": {"Vzz_1e21_V_per_m2": -4.59, "asymmetry": 0.73}, "Y2": {"Vzz_1e21_V_per_m2": -4.15, "asymmetry": 0.7}, "Cr": {"Vzz_1e21_V_per_m2": -11.5, "asymmetry": 0.93, "Vzz_axis": "towards a neighbouring C", "isotope": "53Cr", "quadrupole_coupling_size_MHz": 41.8, "highest_NQR_line_MHz": 23.7}, "C1": {"Vzz_1e21_V_per_m2": -2.04, "asymmetry": 0.3}, "C2": {"Vzz_1e21_V_per_m2": 2.11, "asymmetry": 0.35}}}, "ground_state": {"method": "r²SCAN", "program": "dft", "energy_above_hull_meV_per_atom": 49, "magnetic_order": "antiferromagnetic"}, "notes_on_the_results": {"notes": ["By Löwdin's projections, Cr's d orbitals hold 4.97 electrons, and dxy + dx²−y² − (dxz + dyz)/2 − dz² is +0.07, with z along the axis of Vzz. These counts move charge from anions to cations, so they compare only between sites with like neighbours, and to about 0.03 electron. A positive imbalance makes Vzz more positive, but uneven p orbitals, which aren't counted, often outweigh it.", "At Y1, Y2, C1 and C2, a coarser mesh of k-points may change the gradient by up to a quarter, or by 0.04 × 10²¹ V/m² where it is small.", "Where the asymmetry is near 1, Vzz's sign and axis say little."]}, "run_times": {"this_property": ["r²SCAN single point with electric field gradients, 2 runs (20 atoms, spin-polarised): 39 s (280 k-points) and 99 s (600 k-points) on 16 vCPUs (AMD EPYC).", "r²SCAN single point (20 atoms, 280 k-points, spin-polarised): 62 s on 16 vCPUs (AMD EPYC).", "Together these used 53 vCPU-minutes."]}}